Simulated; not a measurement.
{"formula": "V3MnFe", "space_group": "C2/m", "property": "magnetic ground state among collinear orders", "method": {"name": "r²SCAN", "program": "dft", "known_error": "On metals of V to Ni other than oxides and halides in our tests, it told rightly whether a magnet has a net moment or is an antiferromagnet in 82 of 96, made strong magnets' net moments 14% too large on average, and gave moments to 13 of 22 that have no magnetic order. Its competing phases and elements may have used any of our builds. Put on one zero, their energies agreed within 0.13 meV per atom in nine of ten, but about one magnetic run in fifty ended in another state."}, "notes": ["The moments are spins alone, and a site's is that within a sphere whose radius is about 0.4 of its atom's shortest bond.", "A label such as V1 counts that element's sites, in the structure's order.", "The polarisation is averaged over about 0.1 eV.", "Moments that are too large can reverse the polarisation's sign, as they do in iron.", "r²SCAN puts the magnetic metals Cr, Fe and Co too low in energy beside many of their compounds, so one that has been made can seem unstable, most of all where that element is among its competing phases.", "In our tests r²SCAN made most magnetic metals' net moments too large, a few by over half. A weak moment can be several times too large, and even a large one may not be real."], "caution": "Some of these results are doubtful; see the notes after them.", "values": {"magnetic_order": "ferrimagnetic", "kind_of_order_is_decided_in_this_method": false, "net_moment_μB_per_formula_unit": 0.61, "magnetisation_T": 0.12, "site_moments_μB": {"V1": -0.55, "V2": -0.8, "V3": -0.52, "Mn": 1.09, "Fe": 1.97}, "spin_polarisation_at_fermi_level_percent": 43, "list_of_orders": [{"order": "the ground state's order (spins opposed in all of the Mn–V2 pairs at 2.47 Å, all of the Fe–V3 pairs at 2.48 Å, all of the Mn–V2 pairs at 2.50 Å, all of the Fe–V2 pairs at 2.52 Å and none of the Mn–Mn pairs at 2.90 Å)", "energy_meV_per_magnetic_atom": 0}, {"order": "spins opposed in none of the Mn–V2 pairs at 2.47 Å, all at 2.50 Å, all of the Fe–V2 pairs at 2.52 Å and all of the Mn–Mn pairs at 2.90 Å (0.5 μB on only half of the V and 0.5 μB on Mn)", "energy_meV_per_magnetic_atom": 4.4}, {"order": "spins opposed in all of the Mn–Mn pairs at 2.90 Å (no moment on V and 0.2 μB on Mn)", "energy_meV_per_magnetic_atom": 22}]}, "structure": {"cell": {"a": 8.804, "b": 4.092, "c": 7.048, "beta": 105.46}, "sites": [["V", "4i", 0.0561, 0, 0.3516], ["V", "4i", 0.2502, 0, 0.7535], ["V", "4i", 0.445, 0, 0.1482], ["Mn", "4i", 0.1503, 0, 0.049], ["Fe", "4i", 0.3507, 0, 0.4503]], "relaxed_in": "r²SCAN", "starting_structure": "a calculated one from the Alexandria database"}, "ground_state": {"method": "r²SCAN", "program": "dft", "energy_above_hull_meV_per_atom": 112}, "notes_on_the_results": {"notes": ["By their coarse meshes of k-points, the list's energies can be several meV off.", "The magnetic order is undecided, since the lowest states are too close to rank with confidence. One of them has opposed spins and no net moment, and the values are for another. Spins are opposed in all of the Mn–V2 pairs at 2.47 Å and in all of the Fe–V3 pairs at 2.48 Å.", "This is the lowest state found from 78 collinear starts. The list's distances and energies, per V or Mn or Fe atom, are from rougher runs with fewer k-points, on the structure relaxed from parallel spins. Some spins of a parallel start turned over by themselves, so there is no relaxed parallel state to compare with. The list leaves out further states, from +34 up."]}}